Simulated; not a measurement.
{"formula": "PrInO3", "space_group": "Pnma", "property": "point defect", "of": {"defect": "In vacancy"}, "method": {"name": "HSE06 supercell at one k-point, with the atoms held where r²SCAN left them after a search in PBEsol, and corrected for its size", "program": "VASP 6.6.1, with our DFT code for the band gap and the permittivities, and pydefect 0.10.1 for the correction", "known_error": "This sort of defect wasn't checked systematically, but donors' levels deeper than 0.1 eV were 0.3 eV from measured ones on average, and anion vacancies' 0.5 eV; it binds localised holes less deeply than our study in r²SCAN, by up to 2 eV in the widest gaps."}, "notes": ["Charges from +3 to −3 were calculated, in a supercell of 80 atoms whose images lie 11.4 Å apart. There, at one mean-value k-point, away from Γ, VASP relaxed 62 defect structures with PBEsol, and then, with r²SCAN, the best at each charge that the defect held. A relaxation stops, often at its first step in the second functional, once it is predicted to gain under 4 meV more in the first or 8 meV in the second, and that gain is counted. One that runs out of steps may have up to 50 meV left. The size correction (after Kumagai and Oba) uses a static permittivity of 18 to 22 by axis.", "At a charge of −1 or above, the vacancy's holes can bond the anions around it in many ways. So further starting structures brought those anions together, or moved one towards the empty site. The most promising new structures, if any, were also relaxed in r²SCAN, and count where it finds them clearly lower. A still lower one isn't ruled out. A real Pr ion may take a hole itself, and turn tetravalent, so a state or level that has holes on other atoms may not be real.", "Only the nearest neighbours are listed, so longer bonds may be left out.", "The remaining notes are on the crystal's structure and ground state.", "Pr is calculated as trivalent, with its 4f electrons held in the core, so their moment and levels are left out. Its PAW file is pslibrary's, regenerated with an added f projector that was set by agreement with VASP.", "Pr's filled 4f level can really lie above the anions' bands, and narrow the gap greatly.", "The gap in r²SCAN is usually too narrow, unless a real 4f level lies inside it."], "caution": "Some of these results are doubtful; see the notes after them.", "values": {"host_band_gap_eV": 4.21, "stable_charges": null, "transition_levels": [{"charges": "+3/+1", "above_valence_band_eV": null, "below_conduction_band_eV": null}, {"charges": "+1/-3", "above_valence_band_eV": 1.2, "below_conduction_band_eV": 3.0}]}, "structure": {"cell": {"a": 5.958, "b": 8.205, "c": 5.676}, "sites": [["Pr", "4c", 0.0606, 0.25, 0.4812], ["In", "4a", 0, 0, 0], ["O", "4c", 0.4526, 0.25, 0.6182], ["O", "8d", 0.1971, 0.5618, 0.6945]], "relaxed_in": "r²SCAN", "starting_structure": "a calculated one from the Materials Project"}, "ground_state": {"method": "r²SCAN", "program": "our DFT code", "energy_above_hull_meV_per_atom": 0, "magnetic_order_without_4f_moments": "none"}, "notes_on_the_results": {"notes": ["VASP then ran HSE06 on six of the defect's structures and on the perfect cell, with the atoms held. Those are the states that were stable in r²SCAN or might become so, and the hybrid hasn't tested any other charge. The valence-band top is the perfect cell's highest level, moved by r²SCAN's step from its k-point to the true top, and the gap of 4.2 eV is HSE06's by our DFT code. The 4f electrons of Pr are held in the core, so any band edge, level or trapping that they would bring is left out.", "The study in r²SCAN has these doubts. At a charge of +3, but for the move of the valence-band top to HSE06's, holes are bound hardly more deeply than in the perfect crystal, if at all, and may lie on the host. So that charge isn't counted. The charge +2 came out stable among r²SCAN's own states, so the level that skips it may be false. By this method a hole also traps itself in the perfect crystal, by 0.27 eV, so no more than the rest of its depth binds it to the defect. Whether a charge more positive than +1 is stable isn't known, since that turns on an energy that this method can't give. The hybrid ran only on its structures, so a level beside a charge of +3 isn't settled here either.", "As the Fermi level rises through the gap, the defect's charge seems to go from +3 to +1, then −3. (+3/+1) isn't settled, and came out 0.43 eV above the valence-band top and 3.77 eV below the conduction-band bottom. It takes more than one electron at once, and there the charge +2 lies at most 0.43 eV higher (which is what a free hole adds to the charge of +1), so the size of any negative U isn't known. (+1/−3) lies 1.20 eV above the valence-band top and 3.00 eV below the conduction-band bottom. It takes more than one electron at once (negative U), and there the charge 0 lies 0.35 eV higher, −1 lies 0.04 eV higher and −2 lies 0.27 eV higher.", "Counting from the valence-band top, the study from r²SCAN's energies, in the same gap, has (+3/+1) at 0.46 eV; (+1/−2) at 1.11 eV; (−2/−3) at 1.30 eV. That study's energy at a charge of −2 isn't plain r²SCAN's, whose self-interaction tends to spread a carrier. The trapped hole's energy is taken from its orbital, as calculated in the same structure without that carrier. Not all of that study's levels are settled.", "At a charge of −3, its 6 nearest O (at first 2.17 Å away) move about 0.1 Å outwards. At a charge of +1, one O atom nearby moves 1.8 Å, and then has 2 O at 1.45 to 1.48 Å. At a charge of +3, one O atom nearby moves 1.4 Å towards the site, and then has 2 O at 1.39 to 1.61 Å, while one other O atom moves 1.3 Å towards the site, and 4 atoms have between them formed 2 O–O bonds of 1.39 to 1.42 Å.", "At a charge of 0, HSE06 leaves a force of 2.6 eV/Å, net of any in the perfect cell, on an atom of a localised state that misses being stable by 0.35 eV, so that state might gain up to some tenths of an eV by relaxing. With self-interaction taken out, the study in r²SCAN traps a hole 1.30 eV from the valence-band top, at a charge of −2. Methods can differ by half an eV or more on such a carrier, even on one structure.", "HSE06 often makes so wide a gap too narrow, by a few tenths of an eV or, in the widest, by over 2 eV, so levels may lie further from one edge or both than is given, and one just inside the true gap may be missed.", "The remaining notes are on the crystal's structure and ground state.", "Learned potentials relaxed some other structures of this formula and put them higher, and DFT didn't calculate them, so one may still be lower."]}, "run_times": {"this_property": ["Our DFT code, r²SCAN single point (20 atoms, 36 k-points): 7 s on 4 vCPUs (AMD EPYC 9R45).", "Our DFT code, HSE06 single point with band energies (20 atoms, 24 k-points, bands at 2 k-points): 57 s on 16 vCPUs (AMD EPYC).", "Our DFT code, r²SCAN single point with band energies (20 atoms, 64 k-points, bands at 4 k-points): 18 s on 4 vCPUs (Intel Xeon 6975P-C).", "Our DFT code, r²SCAN DFPT Γ-point phonons, permittivity and Born charges with their ground state (20 atoms, 36 k-points, 144-point k-mesh for the field's response in a reduced basis): 27 min on 4 vCPUs (Intel Xeon 6975P-C).", "pydefect, finite-size charge corrections, 84 runs: 2 to 6 s each on 4 vCPUs, summing to 3.4 min.", "Its runs, timed or not, include those on the perfect crystal, and the semilocal search for the defect's structures."]}}